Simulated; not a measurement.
{"formula": "Sr2MnPt2", "space_group": "Immm", "property": "electric field gradients and quadrupole couplings", "method": {"name": "r²SCAN", "program": "dft", "known_error": "These runs use the DFT code's usual PAW data, as the ground state did."}, "notes": ["The gradients are for atoms at rest. Vzz is the tensor's principal value of largest size. A coupling is the size of eQVzz/h, for the isotope's tabulated quadrupole moment Q (Stone, IAEA, INDC(NDS)-0833, 2021).", "Spin–orbit coupling is left out, which can move the gradients at and beside Pt. In our tests it moved some heavy elements' by next to nothing, and Bi's in Bi₂Se₃ by over half.", "We haven't compared a gradient at Pt with measurement, so the known error doesn't cover it.", "The gradients are those of the magnetic state, whose order, uneven filling of the orbitals or slight distortion can give a site a gradient or an asymmetry that the structure's symmetry forbids. Where it makes a site's atoms differ, the largest is given. An NQR line leaves out the hyperfine field of that order, which would split it.", "The remaining notes are on the crystal's structure and ground state.", "r²SCAN can give a metal moments that are too large, or that the real one lacks, and can choose the wrong order."], "caution": "Some of these results are doubtful; see the notes after them.", "values": {"sites": {"Sr": {"Vzz_1e21_V_per_m2": -5.9, "asymmetry": 0.94, "isotope": "87Sr", "quadrupole_coupling_size_MHz": 43.5, "highest_NQR_line_MHz": 6.71}, "Mn": {"Vzz_1e21_V_per_m2": 8.48, "asymmetry": 0.9, "isotope": "55Mn", "quadrupole_coupling_size_MHz": 67.7, "highest_NQR_line_MHz": 18.2}, "Pt": {"Vzz_1e21_V_per_m2": -29.4, "asymmetry": 0.54, "Vzz_axis": "along b (towards a neighbouring Pt)"}}}, "structure": {"cell": {"a": 4.373, "b": 5.784, "c": 9.485}, "sites": [["Sr", "4i", 0, 0, 0.3021], ["Mn", "2b", 0, 0.5, 0.5], ["Pt", "4g", 0, 0.2558, 0]], "relaxed_in": "r²SCAN", "starting_structure": "a calculated one from the Alexandria database"}, "ground_state": {"method": "r²SCAN", "program": "dft", "energy_above_hull_meV_per_atom": 15, "magnetic_order": "antiferromagnetic"}, "notes_on_the_results": {"notes": ["By Löwdin's projections in the DFT code, Pt's d orbitals hold 9.14 electrons, and dxy + dx²−y² − (dxz + dyz)/2 − dz² is +0.08, with z along the axis of Vzz. These counts move charge from anions to cations, so they compare only between sites with like neighbours, and to about 0.03 electron. A positive imbalance makes Vzz more positive, but uneven p orbitals, which aren't counted, often outweigh it.", "The gradient at Pt is what is left of large parts that cancel.", "At Sr and Mn, a coarser mesh of k-points may change the gradient by up to a quarter, or by 0.04 × 10²¹ V/m² where it is small.", "Where the asymmetry is near 1, Vzz's sign and axis say little."]}, "run_times": {"this_property": ["r²SCAN single point with electric field gradients (10 atoms, 1,568 k-points, spin-polarised): 4.2 min on 16 vCPUs (Intel Xeon).", "r²SCAN single point with electric field gradients on a coarser k-mesh as a check (10 atoms, 810 k-points, spin-polarised): 92 s on 16 vCPUs (Intel Xeon).", "r²SCAN single point (10 atoms, 405 k-points, spin-polarised): 74 s on 16 vCPUs (AMD EPYC).", "Together these used 1.8 vCPU-hours."]}}